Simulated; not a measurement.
{"material": "a (101) superlattice of rutile TiO₂ and SiO₂, with 3 and 1 planes of cations in turn, stress-free", "wanted": "its permittivity, soft modes and gap, as a capacitor's dielectric", "series": ["a (101) superlattice of rutile TiO₂ and another oxide, with 3 and 1 planes of cations in turn, stress-free: that oxide changes", "a (hkl) superlattice of rutile TiO₂ and SiO₂, with 3 and 1 planes of cations in turn, stress-free: the layers' plane changes", "a (101) superlattice of rutile TiO₂ and SiO₂, stress-free: the number of planes of each changes"], "method": "Plane-wave PAW DFT in VASP 6.6.1 (a patched build, r10), at 0 K and without spin, in a neutral periodic cell, Ti₁₂Si₄O₃₂. It has a cutoff of 600 eV, mostly the GW potentials, a correction for Pulay stress, and 32 k-points, moved a quarter of a step off Γ. The learned potential PET-MAD searched for distortions from 34 shaken starts, and PBEsol relaxed its lowest 3 minima and went on from the lowest. Each functional relaxed the atoms and the lattice itself, and went on downhill wherever a vibration at Γ was unstable, alone or with a strain, whose stiffness was taken from the learned potential. So only distortions with this cell's period were tried. Force constants are by central differences: along all 141 directions in PBEsol, and along the soft and polar ones (15 in r²SCAN+rVV10 and 17 in the LDA) in the others, with PBEsol's between the rest. Optical permittivities and Born charges are by perturbation theory, which VASP doesn't have for meta-GGAs. So each permittivity that is labelled r²SCAN+rVV10 has that functional's structure and forces, but PBEsol's optical part and Born charges on that structure. For fields of 1 MV/cm, the atoms are relaxed at fixed strain under the field's forces on their zero-field Born charges, with the symmetry that the field leaves. Gaps are on a finer mesh through Γ. A hybrid's is for the r²SCAN+rVV10 structure, as PBEsol's gap there plus the hybrid's change from it on a coarse mesh. The dielectric-dependent hybrid is PBE0 with its share of exact exchange set to 1 over PBEsol's mean optical permittivity there.", "definitions": "Permittivities are relative and at fixed strain, for one domain with classical ions at 0 K, and have no part from moving walls, hopping defects or carriers. a, b and c are the conventional axes of the ideal rutile structure, as this cell deforms them. Where it shears them, values along a, b and c are along the three perpendicular directions that lie nearest to them. A mean is a third of the trace. A numerical range is for every force constant being 0.1 eV/Å² stiffer or softer, and a permittivity is given as over a value where a direction that carries a dipole is too flat to resolve. The permittivity between two fields is the change in electric displacement over the change in field, each applied to the relaxed cell. An axis's soft mode is the lowest transverse vibration that gives at least a tenth of the ions' permittivity along it, or else the one that gives most. Where several give about a tenth, a slight change in the forces can change which that is. A negative frequency is an imaginary one. A polar distortion is one that allows a polarisation which the ions on their ideal sites wouldn't, and may be only a dopant's off-centring. Shifts are from the nearest ideal sites, less the anions' mean shift. Their polarisation has no part from the electrons, and includes that of the atoms that move around a dopant or vacancy, which isn't ferroelectricity. Space groups hold within 0.012 Å, and coordinations are Hoppe's effective ones. A cell's framework is the bonds of the cations on Ti's sites, up to 1.3 times each one's mean length. The cell counts as its phase while it keeps most of the ideal framework's bonds, gains few others, and keeps roughly its shape, so it may be tilted, distorted, or rebuilt around a dopant.", "known_errors": ["Against measurements, where the first method is judged by marks that were set beforehand. In these checks alone, a cell with any polar distortion counts as having a 1/ε of 0, since none of the measured crystals is ferroelectric.", "1/ε of rutile, anatase, SnO₂ and GeO₂ at room temperature, in r²SCAN+rVV10, PBEsol and the LDA: 7 values are off by a mean 27%, 31% and 21%, or with signs −23%, −31% and −19% (mark 20%). That misses.", "1/ε of rutile, titanates and BaZrO₃ under 50 K, in r²SCAN+rVV10, PBEsol and the LDA: 6 values are off by a mean 32%, 49% and 31%, or with signs −27%, −49% and −2.7% (mark 20%). That misses.", "1/ε between undoped oxides or their axes, in r²SCAN+rVV10, PBEsol and the LDA: 20 changes are off by 23%, 24% and 26% of their mean size (mark 50%); the sign is right in 20, 20 and 20 of 20 (mark 80%). That passes. Scored again afterwards, with each polar cell's own permittivity: 20 changes are off by 24%, 26% and 26% of their mean size; the sign is right in 20, 19 and 20 of 20.", "SrTiO₃'s permittivity between ±1 MV/cm at room temperature, from a fit that is probably extrapolated, and which of two directions in rutile a field lowers more, in r²SCAN+rVV10, PBEsol and the LDA: 1 value is off by 39%, 54% and 17%, or with signs 39%, 54% and 17% (mark 30%); the sign is right in 1, 1 and 1 of 1 (mark 100%). That misses.", "Undoped oxides' soft modes at room temperature, in r²SCAN+rVV10, PBEsol and the LDA: 11 values are off by a mean 17%, 27% and 15%, or with signs −14%, −27% and −9% (mark 15%). That misses.", "Undoped oxides' lattice constants at room temperature, in r²SCAN+rVV10, PBEsol and the LDA: 12 values are off by a mean 0.2%, 0.3% and 1.2%, or with signs −0.2%, −0.3% and −1.2% (mark 0.5%). That passes.", "Undoped oxides' optical permittivity, which for the first method is PBEsol's on its structure, in r²SCAN+rVV10, PBEsol and the LDA: 7 values are off by a mean 15%, 16% and 15%, or with signs 15%, 16% and 15% (mark 10%). That misses.", "Undoped oxides' gaps, mostly optical ones, in HSE06, the dielectric-dependent hybrid, r²SCAN+rVV10, PBEsol and the LDA: 18 values are off by a mean 8%, 6%, 29%, 42% and 40%, or with signs −2.6%, 3.0%, −29%, −42% and −40% (mark 10%); 11 changes are off by 38%, 20%, 38%, 48% and 43% of their mean size (mark 50%); the sign is right in 10, 11, 10, 9 and 10 of 11 (mark 80%). That passes.", "No superlattice has a check against measurements.", "Undoped rutile TiO₂ is much too soft here. Its permittivity in r²SCAN+rVV10 is about 270 along a and 440 along c, against a measured 90 and 167 at room temperature, and 115 and 251 at 4 K (Samara and Peercy). So it probably turns polar too readily with strain or dopants. In PBEsol even the stress-free crystal distorts, by its vibration at (½, ½, ¼), which the real one doesn't.", "A ferroelectric cell's permittivity is that of one frozen domain. So a dopant or strain that makes it more polar can lower it here, and yet raise it at room temperature, by bringing the Curie point nearer. No such permittivity has a check against measurements.", "A finer k-mesh moved a soft mode's force constant by up to 0.1 eV/Å² in rutile, anatase and SrTiO₃, which is about 3% of a permittivity of 100, and 30% of one of 1,000. Equivalent axes can differ by as much. Four cases were repeated whole on finer meshes, which moved their gaps by under 1%.", "In the first 63 repeats in Quantum ESPRESSO, with other potentials, PBEsol's 1/ε differed by a median 3%. Soft crystals differed more: KTaO₃'s permittivity was about 330 here and 2,500 there, and BaO's 109 and 75.", "The learned potential slightly favours polar forms. Of the first 135 cells that were searched again from another seed, two ended lower, by 1 and 4 meV per formula unit. "], "static_permittivity_normal_to_the_layers": {"r²SCAN+rVV10": 88.5, "PBEsol": 98.6, "LDA": 70.5}, "static_permittivity_along_a_b_c": {"r²SCAN+rVV10": [93.1, 137, 82.4], "PBEsol": [117, 149, 107], "LDA": [75.6, 92.5, 70.9]}, "mean_static_permittivity": {"r²SCAN+rVV10": 104, "PBEsol": 124, "LDA": 79.7}, "principal_static_permittivities": {"r²SCAN+rVV10": [81.5, 94.0, 137], "PBEsol": [98.6, 126, 149], "LDA": [70.2, 76.3, 92.5]}, "optical_permittivity_along_a_b_c": {"PBEsol on the r²SCAN+rVV10 structure": [6.28, 6.42, 7.32], "PBEsol": [6.21, 6.35, 7.28], "LDA": [6.28, 6.42, 7.29]}, "normal to the layers": {"static_permittivity's_numerical_range": {"r²SCAN+rVV10": [84.6, 92.9], "PBEsol": [93.1, 105], "LDA": [68.2, 73.2]}, "permittivity_between_fields_of_±1_MV_per_cm": {"r²SCAN+rVV10": 86.2, "PBEsol": 94.7, "LDA": 68.8}, "polarisation_gained_in_each_field_uC_per_cm2": {"r²SCAN+rVV10": [7.54, 7.54], "PBEsol": [8.3, 8.3], "LDA": [6.01, 6.01]}, "energy_stored_in_each_field_J_per_cm3": {"r²SCAN+rVV10": [3.71, 3.71], "PBEsol": [4.07, 4.07], "LDA": [2.97, 2.97]}}, "soft_mode_along_a_b_c_per_cm": {"r²SCAN+rVV10": [114, 66, 82], "PBEsol": [61, 61, 61], "LDA": [120, 79, 84]}, "its_share_of_the_ions'_permittivity": {"r²SCAN+rVV10": [0.59, 0.37, 0.36], "PBEsol": [0.21, 0.29, 0.48], "LDA": [0.53, 0.16, 0.34]}, "the_cell's_lowest_and_highest_optical_vibration_per_cm": {"PBEsol": [61, 828]}, "gap_eV": {"r²SCAN+rVV10": 2.25, "PBEsol": 1.87, "LDA": 1.85, "HSE06": 3.48, "dielectric-dependent hybrid": 3.26}, "dielectric-dependent_hybrid's_share_of_exact_exchange": 0.15, "space_group": {"r²SCAN+rVV10": "P2_1/c", "PBEsol": "P2_1/c", "LDA": "P2_1/c"}, "a_b_c_A": {"r²SCAN+rVV10": [4.467, 4.479, 2.9], "PBEsol": [4.48, 4.487, 2.896], "LDA": [4.441, 4.447, 2.878]}, "angles_deg": {"r²SCAN+rVV10": [90.0, 89.6, 90.0], "PBEsol": [90.0, 89.6, 90.0], "LDA": [90.0, 89.5, 90.0]}, "volume_per_formula_unit_A3": {"r²SCAN+rVV10": 29.01, "PBEsol": 29.1, "LDA": 28.42}, "mean_polar_shift_of_Ti_along_a_b_c_A": {"r²SCAN+rVV10": [0.0, 0.0, 0.0], "PBEsol": [0.0, 0.0, 0.0], "LDA": [0.0, 0.0, 0.0]}, "what_explains_them_in_r²SCAN+rVV10": {"by_element": {"Ti": {"mean_bond_A": 1.941, "shortest_bond_A": 1.858, "coordination": 5.9, "largest_shift_A": 0.17, "mean_PBEsol_born_charge_along_a_b_c_e": [5.77, 6.0, 6.64]}, "Si": {"mean_bond_A": 1.805, "shortest_bond_A": 1.733, "coordination": 5.7, "largest_shift_A": 0.0, "mean_PBEsol_born_charge_along_a_b_c_e": [4.39, 4.27, 5.74]}, "O": {"largest_shift_A": 0.18, "mean_PBEsol_born_charge_along_a_b_c_e": [-2.71, -2.79, -3.21]}}, "framework's_bonds": {"ideal": 96, "lost": 0, "new": 0}, "valence_edge": {"over_the_mean_potential_at_the_oxygen_cores_eV": 123.03, "elements'_shares": {"O": 0.98}}, "conduction_edge": {"over_the_mean_potential_at_the_oxygen_cores_eV": 125.28, "elements'_shares": {"Ti": 0.96}}}, "changes": {"from": "rutile TiO₂, stress-free", "1000 over the mean static permittivity": {"r²SCAN+rVV10": 6.5, "PBEsol": 5.9, "LDA": 8.5, "methods_agree_on_the_sign": "yes"}, "the gap, in eV": {"r²SCAN+rVV10": 0.04, "PBEsol": 0.0, "LDA": 0.01, "HSE06": 0.08, "dielectric-dependent hybrid": 0.26, "methods_agree_on_the_sign": "too close to tell"}}, "r²SCAN+rVV10_structure": {"cell_A": [[0.0, 4.479, 0.0], [8.953, 0.0, 5.831], [8.915, 0.0, -5.77]], "fractional_positions": {"Ti": "0.4985 0.9883 0.2435; 0.0015 0.9883 0.9935; 0.5000 0.2500 0.0000; 0.4985 0.9883 0.7435; 0.0015 0.9883 0.4935; 0.5000 0.2500 0.5000; 0.0000 0.2500 0.2500; 0.5015 0.5117 0.2565; 0.9985 0.5117 0.0065; 0.0000 0.2500 0.7500; 0.5015 0.5117 0.7565; 0.9985 0.5117 0.5065", "Si": "0.5000 0.7500 0.0000; 0.5000 0.7500 0.5000; 0.0000 0.7500 0.2500; 0.0000 0.7500 0.7500", "O": "0.1958 0.0716 0.3252; 0.3042 0.0716 0.0752; 0.6950 0.1684 0.1771; 0.1950 0.3316 0.0729; 0.1958 0.0716 0.8252; 0.3042 0.0716 0.5752; 0.6950 0.1684 0.6771; 0.8050 0.1684 0.4271; 0.1950 0.3316 0.5729; 0.3050 0.3316 0.3229; 0.6958 0.4284 0.4248; 0.8042 0.4284 0.1748; 0.1760 0.5919 0.3149; 0.3240 0.5919 0.0649; 0.7072 0.6848 0.1634; 0.2072 0.8152 0.0866; 0.8050 0.1684 0.9271; 0.3050 0.3316 0.8229; 0.6958 0.4284 0.9248; 0.8042 0.4284 0.6748; 0.1760 0.5919 0.8149; 0.3240 0.5919 0.5649; 0.7072 0.6848 0.6634; 0.7928 0.6848 0.4134; 0.2072 0.8152 0.5866; 0.2928 0.8152 0.3366; 0.6760 0.9081 0.4351; 0.8240 0.9081 0.1851; 0.7928 0.6848 0.9134; 0.2928 0.8152 0.8366; 0.6760 0.9081 0.9351; 0.8240 0.9081 0.6851"}}, "run_times": ["a search with the learned potential PET-MAD (48 atoms): 333 s on 16 vCPUs (AMD EPYC).", "PBEsol relaxation in VASP, 13 runs (48 atoms): 948 to 2,469 s each on 32 vCPUs (AMD EPYC).", "PBEsol forces on displaced atoms in VASP, 22 runs (48 atoms): 808 to 1,663 s each on 32 vCPUs (AMD EPYC, Intel Xeon).", "r²SCAN+rVV10 relaxation in VASP (48 atoms): 3,296 s on 32 vCPUs (AMD EPYC).", "PBEsol permittivity and Born charges by perturbation theory in VASP, 2 runs (48 atoms): 9,480 to 9,798 s each on 32 vCPUs (AMD EPYC).", "r²SCAN+rVV10 forces on displaced atoms in VASP, 8 runs (48 atoms): 1,479 to 2,181 s each on 32 vCPUs (AMD EPYC, Intel Xeon).", "r²SCAN+rVV10 relaxation under constant forces in VASP (48 atoms): 7,143 s on 32 vCPUs (AMD EPYC).", "r²SCAN+rVV10 levels on a fine mesh in VASP (48 atoms): 568 s on 32 vCPUs (AMD EPYC).", "PBEsol relaxation under constant forces in VASP, 2 runs (48 atoms): 1,091 to 1,869 s each on 32 vCPUs (AMD EPYC).", "PBEsol levels on a fine mesh in VASP, 2 runs (48 atoms): 288 to 388 s each on 32 vCPUs (AMD EPYC).", "LDA relaxation in VASP, 2 runs (48 atoms): 1,491 to 1,823 s each on 32 vCPUs (AMD EPYC).", "LDA forces on displaced atoms in VASP, 9 runs (48 atoms): 589 to 1,358 s each on 32 vCPUs (AMD EPYC, Intel Xeon).", "LDA permittivity and Born charges by perturbation theory in VASP (48 atoms): 11,571 s on 32 vCPUs (Intel Xeon).", "LDA relaxation under constant forces in VASP (48 atoms): 1,552 s on 32 vCPUs (AMD EPYC).", "LDA levels on a fine mesh in VASP (48 atoms): 298 s on 32 vCPUs (AMD EPYC).", "HSE06 single point in VASP (48 atoms): 1,217 s on 32 vCPUs (AMD EPYC).", "dielectric-dependent hybrid single point in VASP (48 atoms): 1,041 s on 32 vCPUs (AMD EPYC)."]}